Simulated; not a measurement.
{"material": "amorphous Zr₃₆Si₃₅Hf₂₃Ti₆ oxide", "nominal_atomic_percent": {"Hf": 7.67, "O": 66.67, "Si": 11.67, "Ti": 2.0, "Zr": 12.0}, "how_its_cells_were_made": "The learned potential PET-MAD-S 1.6 cooled 6 melts of about 100 atoms (starting temperature 3900 to 4300 K) at 85 to 95 K/ps, with its pressure corrected to DFT's, to 45% of their starting temperature, and then to 300 K in a few ps. VASP, in r²SCAN+rVV10 without spin, then relaxed each glass's atoms and volume at 0 K. Springs kept the hot anions from pairing. So fast a quench leaves more disorder than a real glass has, and the composition may really crystallise or unmix.", "cell": "Number 6 of 6. One cell's values scatter about the glass's.", "atoms_in_the_cell": {"Hf": 7, "O": 64, "Si": 11, "Ti": 2, "Zr": 12}, "structure": {"method": "A learned potential's quench, last relaxed in r²SCAN+rVV10 by our DFT code.", "cubic_cell_side_angstrom": 10.787, "positions_angstrom": {"Hf": [[1.77, 10.15, 9.05], [3.48, 8.93, 3.96], [6.99, 2.09, 7.63], [1.66, 5.87, 9.4], [4.31, 4.14, 0.48], [4.84, 1.04, 3.1], [10.34, 8.12, 8.18]], "O": [[7.92, 8.45, 5.18], [0.51, 4.09, 2.59], [3.62, 0.21, 8.78], [4.8, 2.2, 1.36], [8.6, 0.1, 0.16], [1.46, 9.99, 4.27], [7.82, 2.65, 5.35], [8.51, 0.67, 7.71], [4.13, 7.89, 0.75], [4.03, 2.73, 3.94], [6.01, 4.62, 4.71], [9.45, 8.47, 0.59], [10.11, 6.07, 1.52], [9.02, 4.96, 8.59], [3.78, 6.75, 4.18], [6.12, 0.6, 6.5], [3.89, 5.49, 6.85], [1.73, 6.86, 0.47], [6.54, 7.76, 1.66], [8.23, 4.31, 3.31], [8.14, 3.99, 0.86], [3.39, 10.51, 2.49], [8.35, 5.22, 5.72], [6.0, 4.54, 10.06], [5.93, 8.9, 7.34], [6.83, 6.5, 7.94], [8.54, 0.12, 5.11], [9.32, 1.78, 3.26], [4.97, 2.65, 7.28], [4.01, 0.07, 4.92], [2.03, 1.77, 0.88], [6.95, 4.18, 7.57], [8.23, 9.76, 2.55], [9.25, 6.8, 7.02], [3.05, 4.91, 1.95], [4.01, 2.91, 9.72], [2.63, 2.26, 6.18], [2.21, 8.11, 2.51], [6.72, 1.25, 3.47], [2.15, 9.59, 0.2], [5.59, 4.99, 1.98], [8.18, 6.89, 3.38], [5.5, 9.16, 3.68], [1.86, 10.48, 6.95], [1.17, 5.92, 7.45], [10.71, 8.7, 6.16], [5.48, 10.18, 0.72], [0.89, 1.39, 9.32], [0.51, 6.52, 4.33], [10.65, 10.46, 1.76], [1.3, 4.03, 10.15], [2.4, 4.46, 4.64], [10.46, 6.75, 9.7], [6.11, 8.13, 9.9], [8.3, 2.63, 9.26], [2.51, 8.29, 5.74], [6.21, 1.22, 9.26], [8.1, 6.29, 10.74], [10.31, 2.36, 0.33], [10.5, 9.98, 8.93], [8.25, 8.73, 8.33], [1.58, 8.19, 8.65], [3.59, 5.44, 9.68], [1.52, 1.95, 3.76]], "Si": [[5.6, 8.57, 0.57], [7.53, 4.16, 4.76], [6.73, 8.05, 8.43], [1.34, 9.47, 5.8], [2.56, 8.21, 0.92], [8.12, 1.37, 4.26], [2.52, 2.8, 4.68], [1.08, 2.47, 10.56], [8.09, 5.54, 7.39], [9.23, 9.92, 1.28], [9.58, 6.92, 0.25]], "Ti": [[7.85, 4.31, 9.84], [7.18, 8.58, 3.39]], "Zr": [[4.84, 4.41, 8.23], [3.96, 0.87, 6.77], [1.22, 5.89, 2.44], [9.52, 0.98, 9.47], [7.43, 5.74, 1.85], [1.5, 0.45, 2.47], [7.56, 9.98, 6.61], [2.34, 6.19, 5.89], [4.34, 4.93, 3.65], [9.45, 7.07, 5.05], [4.72, 1.01, 10.37], [9.65, 3.28, 2.06]]}}, "density": {"method": "The volume that VASP's r²SCAN+rVV10 gave after the learned potential's quench.", "known_error": "It was 4% from the measured density (root mean square) in 45 oxide glasses and dense films.", "g_per_cm3": 4.99}, "thermal_conductivity": {"method": "Calculated by the harmonic theory of Allen and Feldman, in r²SCAN+rVV10 without spin, by our plane-wave PAW DFT code. That relaxed the cell's atoms again at its volume, to 0.003 eV/Å, and found its force constants by perturbation theory, at 500 eV and Γ. They were interpolated to 4×4×4 wavevectors, with the long-ranged forces of the Born charges. A mode's diffusivity sums its couplings to the others by the heat flux, and we gave that sum's delta function a Gaussian's standard deviation of 1.3 meV, which is four spacings of the lower half of the modes. The modes have Bose–Einstein statistics, and the structure is frozen at every temperature. Anharmonicity, the long free paths of sound waves, any electrons' heat and a film's interfaces are left out.", "known_error": "It usually reads low, and it failed its check on films. For about 55 bulk oxide glasses at room temperature, it gave a median 0.8 of the measured value, and 0.65 to 1.1 for eight in ten. About a quarter of those were measured as diffusivities, which we multiplied by our own heat capacities. For 19 oxide and nitride films the median was 0.8 too, but that range was 0.5 to 1.6, and it predicted the changes between one laboratory's films no better than assuming none. In–Zn and In–Ga–Zn oxides read 0.45 to 0.75, and no oxide of Hf or Zr could be checked. Other temperatures are nearly unchecked, and the cold values can be much lower still, as Si₃N₄'s was at 100 K.", "at_300_k_w_per_m_k": 0.801, "along_x_y_and_z_at_300_k_w_per_m_k": [0.729, 0.845, 0.83], "by_temperature_w_per_m_k": {"100 K": 0.395, "150 K": 0.548, "200 K": 0.659, "250 K": 0.741, "300 K": 0.801, "400 K": 0.881, "500 K": 0.928, "600 K": 0.957}}, "dielectric_response": {"method": "Perturbation theory in r²SCAN+rVV10 by our DFT code, on a shifted 2×2×2 mesh, with the ions' part from the harmonic modes at Γ. One soft mode can dominate that part in a cell.", "known_error": "These weren't themselves checked against measurements. In 356 oxide cells both constants were a median 2% above those of a method in VASP, whose static constant erred by about 25% against measured oxides. That one was 1.6 to 1.8 times too high for five of nine films with much La or Zr, and only 0.4 to 0.6 of the four highest measured constants, those of Nb₂O₅, SrTa₂O₆, LaLuO₃ and a bismuth borate.", "electronic_dielectric_constant": 3.64, "static_dielectric_constant": 13.7, "mean_born_charges_e": {"Hf": 4.93, "O": -2.22, "Si": 3.62, "Ti": 4.44, "Zr": 4.92}}, "run_times": ["r²SCAN+rVV10 relaxation, perturbation theory with a field and Allen–Feldman sums in our DFT code (96 atoms): 546 s on 16 vCPUs (AMD EPYC)."]}